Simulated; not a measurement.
{"material": "amorphous As₄₁Te₅₉", "family": "selector and phase-change alloys", "design": {"base": "Te", "second": "As", "second_percent": 41, "third": null, "third_percent": 0, "fourth": null, "fourth_percent": 0}, "nominal_atomic_percent": {"As": 41.0, "Te": 59.0}, "method": "One cell of this glass, which learned potentials quenched from the melt and DFT then relaxed. One cell's values scatter about the glass's. The melts were cooled under a load, which was chosen to bring six trial glasses near their measured densities. So fast a quench leaves more disorder than a real glass has, and the composition may really crystallise or unmix. VASP then calculated the cells in r²SCAN+rVV10 at one k-point, without spin. A cell counts as relaxed if no force is over 0.15 eV/Å. A learned potential proposes how the ions follow a strain or a field, and directions in which it slides are pinned. That can leave one cell's modulus a fifth too high. The moduli are Voigt's averages, an upper bound. Neighbours are counted within 0.4 Å of the sum of their covalent radii but not across four-membered rings, and their means are over the atoms. The mean bond length averages each kind of bond's median. The formation energy is from the elements' crystals and molecules, whose runs had their own cutoff and k-meshes, with no correction. The electrons' responses are plain r²SCAN's. The spectrum is of independent electrons on a finer mesh, with the empty bands raised by HSE06's shift. Tauc's line is fitted where α is 100,000 to 400,000 per cm. The index is at 1550 nm, from that spectrum alone. The index leaves out the defects' absorption, below the Tauc gap or under 0.25 eV in r²SCAN. A nearly gapless cell's index can be a fifth from the others'.", "check_against_measurements": {"summary": "Against measurements on chalcogenide films and glasses, this method's mean error, and its root-mean-square error in a change, were: density 3% low and 4% (32 cases, and 1 with no value); Young's modulus 14% low and 20% (32 cases); index 7% high and 11% (18 cases); dielectric constant κ 4% high and 24% (8 cases, and 2 with no value); Tauc gap 22% low and 29% (27 cases). Over amorphous materials of all sorts, they were 1% high and 2% for 50 bond lengths, and 1% high and 13% for 53 coordination numbers. Between like materials the Tauc gap did no better than predicting no change. There were too few cases to judge dielectric constant κ. No formation energy or thermal conductivity was compared.", "properties": {"density": {"bar": "met", "least_change_taken_as_resolved": "10%"}, "Young's modulus": {"bar": "missed, with an error in a change of 20%, against a bar of 13% and 44% for predicting no change", "least_change_taken_as_resolved": "22%"}, "refractive index": {"bar": "missed, with an error in a change of 11%, against a bar of 3.5% and 22% for predicting no change", "least_change_taken_as_resolved": "13%"}, "mean bond length": {"bar": "missed, with an error in a change of 2.7% among films, against a bar of 2% and 22% for predicting no change", "least_change_taken_as_resolved": "4%"}, "mean coordination number": {"bar": "missed, with an error in a change of 13% (15% among films), against a bar of 10% and 69% for predicting no change", "least_change_taken_as_resolved": "17%"}}, "failed": {"Tauc gap, between like materials": "an error in a change of 29%, against a bar of 9% and 24% for predicting no change"}}, "atoms_in_the_cell": {"As": 42, "Te": 60}, "density_g_per_cm3": 5.341, "youngs_modulus_gpa": 18.787, "mean_coordination": 2.51, "mean_bond_length_angstrom": 2.66, "formation_energy_ev_per_atom": 0.116, "bulk_modulus_gpa": 16.979, "shear_modulus_gpa": 7.14, "failures": [], "structure_from_the_learned_potential": {"cubic_cell_side_angstrom": 14.724, "positions_angstrom": {"As": [[14.3, 11.799, 5.985], [6.688, 14.517, 12.516], [7.657, 8.164, 9.334], [6.501, 0.285, 9.294], [0.671, 12.58, 14.342], [10.291, 7.101, 4.12], [13.444, 0.182, 11.94], [7.307, 3.474, 13.305], [8.898, 1.687, 12.687], [14.05, 2.564, 12.315], [1.388, 5.329, 11.691], [5.986, 0.796, 6.897], [5.397, 1.928, 12.788], [0.827, 1.653, 5.73], [4.238, 14.124, 9.685], [1.446, 2.917, 11.103], [9.755, 8.635, 2.269], [3.88, 2.081, 7.204], [8.25, 11.697, 2.673], [1.338, 4.546, 2.668], [2.717, 8.607, 1.625], [11.002, 4.443, 12.162], [13.302, 14.519, 3.889], [3.541, 5.755, 10.55], [4.302, 6.882, 2.458], [6.935, 4.833, 11.198], [13.285, 0.771, 6.127], [2.051, 0.445, 7.504], [4.97, 5.677, 12.556], [12.193, 11.116, 13.73], [11.494, 10.363, 2.705], [13.113, 9.804, 0.917], [9.046, 5.921, 14.278], [13.459, 8.094, 11.83], [12.236, 10.48, 6.416], [7.616, 12.85, 8.609], [11.018, 7.377, 0.128], [7.648, 9.437, 3.315], [1.98, 7.245, 14.453], [13.403, 8.999, 8.099], [9.423, 4.37, 1.818], [12.724, 3.693, 10.568]], "Te": [[4.046, 11.347, 3.14], [13.006, 8.97, 4.394], [4.619, 8.906, 5.768], [12.121, 4.55, 6.65], [9.548, 1.703, 2.803], [11.003, 13.286, 4.174], [2.764, 13.911, 0.542], [4.59, 10.258, 0.567], [0.096, 2.535, 1.314], [6.54, 10.659, 6.968], [2.977, 13.124, 5.943], [3.768, 2.592, 4.593], [0.209, 6.766, 1.656], [8.886, 9.942, 5.563], [12.865, 5.775, 13.543], [6.686, 14.072, 0.406], [1.783, 4.959, 7.497], [10.107, 13.451, 8.171], [4.611, 12.971, 11.997], [14.631, 6.651, 9.918], [4.847, 2.597, 10.311], [7.392, 3.019, 6.806], [8.066, 5.676, 3.673], [5.275, 4.86, 5.669], [2.166, 1.615, 14.128], [8.153, 11.312, 0.023], [11.477, 1.657, 9.452], [12.7, 2.333, 3.39], [0.984, 9.891, 7.189], [8.742, 6.815, 11.436], [10.522, 12.908, 14.669], [6.908, 2.078, 3.503], [11.716, 5.451, 2.555], [14.275, 6.014, 5.886], [13.701, 13.542, 7.862], [5.357, 1.696, 1.214], [3.449, 8.423, 10.181], [0.86, 9.183, 13.043], [11.041, 2.551, 13.997], [13.134, 10.602, 10.211], [1.96, 0.225, 3.821], [6.197, 13.03, 3.566], [3.538, 4.672, 1.234], [9.657, 0.295, 5.869], [1.173, 14.028, 11.542], [4.665, 7.117, 7.941], [13.448, 14.359, 14.58], [1.159, 11.636, 9.862], [10.491, 9.24, 12.987], [2.918, 6.552, 4.662], [0.105, 11.48, 2.008], [10.975, 5.98, 8.762], [8.215, 11.519, 10.797], [8.454, 6.413, 7.578], [5.572, 8.212, 12.784], [9.021, 2.605, 10.204], [3.974, 11.778, 8.44], [0.42, 2.829, 8.64], [7.008, 7.293, 0.419], [9.74, 9.78, 9.257]]}}, "structure_relaxed_by_dft": {"cubic_cell_side_angstrom": 14.975, "positions_angstrom": {"As": [[14.601, 11.879, 6.172], [6.779, 14.821, 12.687], [7.854, 8.378, 9.651], [6.386, 0.397, 9.421], [0.538, 13.006, 14.573], [10.459, 7.235, 4.286], [13.697, 0.319, 12.062], [7.558, 3.413, 13.428], [9.191, 1.629, 12.821], [14.31, 2.711, 12.45], [1.575, 5.375, 11.94], [5.927, 0.802, 6.993], [5.515, 1.994, 12.933], [0.769, 1.607, 5.883], [4.202, 14.248, 9.845], [1.545, 2.916, 11.338], [9.921, 8.768, 2.427], [3.834, 2.103, 7.203], [8.325, 11.84, 2.738], [1.205, 4.778, 2.607], [2.654, 8.891, 1.523], [11.282, 4.595, 12.113], [13.42, 14.946, 3.856], [3.735, 5.777, 10.755], [4.204, 7.153, 2.444], [7.136, 4.843, 11.386], [13.456, 0.675, 6.198], [2.107, 0.344, 7.563], [5.1, 5.461, 12.816], [12.319, 11.248, 14.109], [11.671, 10.482, 2.957], [13.282, 10.029, 1.096], [9.267, 5.911, 14.631], [13.64, 8.059, 12.106], [12.585, 10.463, 6.612], [7.671, 12.931, 8.592], [11.225, 7.451, 0.202], [7.852, 9.592, 3.577], [1.933, 7.469, 14.614], [13.803, 9.073, 8.335], [9.74, 4.62, 1.906], [13.082, 3.789, 10.577]], "Te": [[4.073, 11.475, 3.19], [13.273, 9.013, 4.518], [4.654, 8.806, 5.876], [12.337, 4.903, 6.829], [9.787, 1.95, 2.502], [10.896, 14.009, 3.747], [2.605, 14.397, 0.541], [4.566, 10.493, 0.57], [0.064, 2.689, 1.393], [6.83, 10.771, 7.221], [3.024, 13.371, 5.904], [3.79, 2.563, 4.591], [0.079, 6.939, 1.471], [9.174, 10.2, 5.755], [13.057, 5.843, 13.755], [6.721, 14.32, 0.355], [1.709, 5.045, 7.631], [10.176, 13.416, 7.977], [4.781, 13.168, 12.175], [0.044, 6.691, 10.268], [5.011, 2.482, 10.381], [7.388, 3.014, 6.797], [8.297, 5.628, 3.84], [5.475, 4.821, 5.79], [2.193, 1.929, 14.461], [8.211, 11.392, 0.114], [11.745, 1.799, 9.402], [13.007, 2.575, 3.689], [1.132, 10.094, 7.52], [8.79, 6.895, 11.79], [10.514, 13.009, 14.918], [7.19, 2.157, 3.341], [11.993, 5.644, 2.816], [14.566, 6.335, 6.095], [13.853, 13.67, 7.929], [5.475, 1.737, 1.153], [3.884, 8.357, 10.456], [0.604, 9.374, 13.335], [11.297, 2.74, 14.0], [13.517, 10.71, 10.456], [1.979, 0.33, 3.87], [6.232, 13.154, 3.569], [3.472, 4.876, 1.291], [9.758, 0.252, 5.95], [1.137, 14.331, 11.763], [5.037, 7.005, 8.028], [13.526, 14.727, 14.697], [1.156, 11.911, 10.055], [10.711, 9.283, 13.341], [2.883, 6.944, 4.714], [14.871, 11.927, 2.012], [11.143, 6.308, 8.914], [8.485, 11.783, 10.817], [8.466, 6.544, 7.927], [5.671, 7.942, 13.384], [9.314, 2.585, 10.379], [4.059, 12.0, 8.449], [0.619, 2.803, 8.782], [7.07, 6.988, 0.718], [10.046, 9.867, 9.571]]}}, "run_times": ["melt and quench on a learned NEP in LAMMPS, and an anneal on PET-MAD-S 1.6, 6 runs (98 to 102 atoms): 855 to 1,251 s each on 4 vCPUs (AMD EPYC, Intel Xeon).", "r²SCAN+rVV10 relaxation in VASP, 6 runs (98 to 102 atoms): 991 to 1,653 s each on 16 vCPUs (AMD EPYC, Intel Xeon).", "r²SCAN response to a field in VASP, with no result, 3 runs: 79 to 4,551 s each on 16 vCPUs (AMD EPYC, Intel Xeon).", "r²SCAN+rVV10 elastic constants in VASP, 6 runs (98 to 102 atoms): 1,029 to 1,365 s each on 16 vCPUs (AMD EPYC, Intel Xeon).", "HSE06 levels in VASP, 4 runs (98 to 102 atoms): 113 to 462 s each on 16 vCPUs (AMD EPYC).", "r²SCAN optical spectrum in VASP, 4 runs (98 to 102 atoms): 667 to 1,013 s each on 16 vCPUs (AMD EPYC).", "r²SCAN response to a field in VASP (98 atoms): 7,473 s on 16 vCPUs (AMD EPYC)."]}